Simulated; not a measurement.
{"formula": "BaSnO3", "space_group": "Pm-3m", "property": "the gap in a hybrid whose share of exact exchange follows the crystal's screening", "method": {"name": "a dielectric-dependent hybrid, starting from the crystal as relaxed in r²SCAN", "program": "dft", "run_in": "DD-r²SCANH with spin–orbit coupling", "in_general": "DD-r²SCANH is r²SCAN with a share 1/ε∞ of exact exchange at every range. Elements beyond Ni bring spin–orbit coupling, except beside some lanthanides. Zero-point motion, narrowing wide gaps by up to 1 eV, is omitted. Allowing for both, over 39 solids (Riemelmoser et al., 2026, Nat. Commun. 17, 8323) its mean error was 0.1 eV for gaps under 4.5 eV and 0.4 above. HSE06 rivals it only below 2 eV. The DFT code gives the permittivity and the levels, and our own scripts find the band edges among them.", "caveats": ["This hybrid has no fitted number, but its authors chose r²SCAN as its base by agreement with measured band gaps, and this crystal may have been among those compared."]}, "notes": ["The DFT code calculated the crystal as relaxed in r²SCAN, with no atom moved, in the dielectric-dependent hybrid DD-r²SCANH, which here is r²SCAN with 23.0% exact exchange at every range.", "That share is the inverse of the electronic permittivity, which by perturbation theory in r²SCAN is 4.35."], "structure": {"cell": {"a": 4.131}, "sites": [["Ba", "1a", 0, 0, 0], ["Sn", "1b", 0.5, 0.5, 0.5], ["O", "3c", 0, 0.5, 0.5]], "relaxed_in": "r²SCAN", "starting_structure": "a measured one from the Crystallography Open Database"}, "values": {"band_gap_by_DD-r²SCANH_in_eV": 3.56, "excess_of_the_least_direct_gap_over_the_band_gap_by_DD-r²SCANH_in_eV": 0.38, "electronic_permittivity_by_r²SCAN": 4.35}, "notes_on_the_results": {"notes": ["Band gap in DD-r²SCANH, with spin–orbit coupling: 3.56 eV, indirect, from R to Γ. The least direct gap is 3.94 eV, at Γ. Without the coupling the band gap is the same."]}, "run_times": {"this_calculation": ["r²SCAN DFPT permittivity and Born charges with their ground state (5 atoms, 256 k-points, 256-point k-mesh for the field's response in a reduced basis): 2.1 min on 4 vCPUs (Intel Xeon).", "r²SCAN-based global hybrid single point (5 atoms, 128 k-points): 6 s on 16 vCPUs (Intel Xeon).", "r²SCAN+SOC single point with band energies (5 atoms, 5×5×5 k-mesh, with a search for the band edges over many further k-points): 29 s on 4 vCPUs (Intel Xeon).", "r²SCAN-based global hybrid+SOC single point (5 atoms, 128 k-points): 72 s on 16 vCPUs (Intel Xeon).", "Together these used 31 vCPU-minutes."]}}